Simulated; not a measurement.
{"formula": "AgBi2SnS5", "space_group": "Cmc2_1", "property": "Bader charges", "method": {"name": "r²SCAN+rVV10, with Bader's analysis of the density", "program": "our DFT code", "known_error": "In our tests on over 100 crystals, our DFT code's and VASP's mean charges of an element differed by 0.01 e in the median, and by about 0.3 e at most, in perchlorates, where our DFT code's match a calculation with all the electrons."}, "notes": ["Sites are numbered by element in the order of the structure's list, and are given only where an element's atoms differ by 0.05 e or more.", "A Bader charge is not an oxidation state: in a salt it's usually smaller, and in an alloy it also counts how the atoms share the space.", "Our own script averages the atoms' charges, and gives any maximum of the density on a bond between two like atoms of a non-metal or metalloid to those atoms.", "Electrons between the atoms, as in an electride, count as an atom's unless the density has a maximum there.", "The values leave out spin–orbit coupling.", "The remaining notes are on the crystal's structure and ground state.", "r²SCAN+rVV10 puts Cu's and Ag's filled d levels too high, so such a compound's gap is typically 0.6 to 1.1 eV too narrow, and can close."], "structure": {"cell": {"a": 3.863, "b": 16.663, "c": 13.317}, "sites": [["Ag", "4a", 0, 0.0553, 0], ["Bi", "4a", 0, 0.3672, 0.1877], ["Bi", "4a", 0, 0.4206, 0.7909], ["Sn", "4a", 0, 0.268, 0.4353], ["S", "4a", 0, 0.0021, 0.6684], ["S", "4a", 0, 0.1149, 0.4323], ["S", "4a", 0, 0.2154, 0.0606], ["S", "4a", 0, 0.2304, 0.7722], ["S", "4a", 0, 0.4343, 0.3748]], "relaxed_in": "r²SCAN+rVV10", "starting_structure": "a calculated one from the Alexandria database"}, "values": {"mean_charges_e": {"Ag": 0.45, "Bi": 1.32, "Sn": 1.32, "S": -0.88}, "charges_of_unlike_sites_e": {"S1": -0.9, "S2": -0.89, "S3": -0.88, "S4": -0.9, "S5": -0.83}, "mean_basin_volumes_Å3": {"Ag": 20.3, "Bi": 23.4, "Sn": 18.1, "S": 25.8}}, "ground_state": {"method": "r²SCAN+rVV10", "program": "our DFT code", "energy_above_hull_meV_per_atom": 96, "magnetic_order": "none"}, "run_times": {"this_property": ["Our DFT code, r²SCAN+rVV10 single point with Bader charges (18 atoms, 240 k-points): 47 s on 16 vCPUs (AMD EPYC)."]}}